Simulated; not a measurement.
{"formula": "Sn4SiTe6", "space_group": "Cc", "property": "band gap", "method": {"name": "HSE06, without phonons or spin–orbit coupling, but for the values that name the coupling", "program": "dft", "known_error": "In our tests on 27 semiconductors to which it gave under 1 eV, HSE06 missed the measured gap by 0.2 eV on average."}, "notes": ["HSE06's band edges were sought on its k-mesh, at points where the ground state's bands lie at or near their edges, and where its own levels pointed to a narrower gap. So a place that symmetry doesn't fix is usually taken from those bands, and is only rough.", "The change that spin–orbit coupling makes to the gap is from HSE06 made self-consistent with it.", "HSE06's band edges weren't searched for again with the coupling, so its gap with that may really be narrower.", "In our tests on 16 gaps under 4 eV, HSE06 with the coupling was 0.2 eV narrower than measured on average, and it can be 1 eV narrower in an ionic crystal.", "Coordinates of k are in the reciprocal axes of the conventional cell."], "caution": "The crystal's structure or ground state is in some doubt; see the notes after the results.", "values": {"band_gap_eV": 0.97, "gap_type": "direct", "valence_top_at": "near k = (0.56, 0, −0.22)", "conduction_bottom_at": "near k = (0.56, 0, −0.22)", "least_direct_gap_eV": 0.97, "band_gap_with_spin_orbit_eV": 0.76, "least_direct_gap_with_spin_orbit_eV": 0.76}, "structure": {"cell": {"a": 18.195, "b": 7.406, "c": 13.679, "beta": 120.86}, "sites": [["Sn", "4a", 0, 0.1056, 0], ["Sn", "4a", 0.0014, 0.3537, 0.2703], ["Sn", "4a", 0.179, 0.1315, 0.7968], ["Sn", "4a", 0.322, 0.287, 0.2002], ["Si", "4a", 0.2514, 0.2435, 0.5826], ["Te", "4a", 0.0212, 0.2454, 0.8137], ["Te", "4a", 0.0916, 0.2422, 0.5199], ["Te", "4a", 0.1445, 0.2491, 0.2073], ["Te", "4a", 0.2779, 0.5111, 0.4974], ["Te", "4a", 0.3149, 0.0116, 0.0304], ["Te", "4a", 0.343, 0.2648, 0.7957]], "relaxed_in": "r²SCAN+rVV10", "starting_structure": "a calculated one from the Alexandria database"}, "ground_state": {"method": "r²SCAN+rVV10", "program": "dft", "energy_above_hull_meV_per_atom": 125, "band_gap_eV": 0.75, "band_gap_with_spin_orbit_eV": 0.57, "magnetic_order": "none"}, "notes_on_the_results": {"notes": ["The remaining notes are on the crystal's structure and ground state.", "The crystal's relaxation moved far from the starting structure.", "The ground state's band edges weren't searched for again with spin–orbit coupling, so its gap with that may be too wide."]}, "run_times": {"this_property": ["HSE06 single point with band energies, 2 runs (22 atoms): 60 s (9 k-points, bands at 2 k-points) and 2.3 min (12 k-points, bands at 7 k-points) on 32 vCPUs (Intel Xeon).", "HSE06+SOC single point with band energies (22 atoms, 9 k-points, bands at 2 k-points): 9.3 min on 32 vCPUs (Intel Xeon).", "Together these used 6.7 vCPU-hours."]}}